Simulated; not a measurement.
{"formula": "Ca2Mn2O5", "space_group": "Ima2", "property": "Bader charges", "method": {"name": "r²SCAN+U (U = 1.7 eV on Mn), with Bader's analysis of the density", "program": "our DFT code", "known_error": "In our tests on over 100 crystals, our DFT code's and VASP's mean charges of an element differed by 0.01 e in the median, and by about 0.3 e at most, in perchlorates, where our DFT code's match a calculation with all the electrons."}, "notes": ["Sites are numbered by element in the order of the structure's list, and are given only where an element's atoms differ by 0.05 e or more.", "A Bader charge is not an oxidation state: in a salt it's usually smaller, and in an alloy it also counts how the atoms share the space.", "Our own script averages the atoms' charges, and gives any maximum of the density on a bond between two like atoms of a non-metal or metalloid to those atoms.", "Electrons between the atoms, as in an electride, count as an atom's unless the density has a maximum there.", "The remaining notes are on the crystal's structure and ground state.", "r²SCAN+U can choose the wrong magnetic order, or give one to a crystal that really has none."], "caution": "The crystal's structure or ground state is in some doubt; see the notes after the results.", "structure": {"cell": {"a": 15.085, "b": 5.47, "c": 5.333}, "sites": [["Ca", "8c", 0.1077, 0.0201, 0], ["Mn", "4a", 0, 0, 0.4939], ["Mn", "4b", 0.25, 0.5576, 0.0386], ["O", "4b", 0.25, 0.5975, 0.4163], ["O", "8c", 0.0119, 0.7481, 0.2459], ["O", "8c", 0.1299, 0.0514, 0.4855]], "relaxed_in": "r²SCAN+U (U = 1.7 eV on Mn)", "starting_structure": "a calculated one from the Materials Project"}, "values": {"mean_charges_e": {"Ca": 1.59, "Mn": 1.73, "O": -1.33}, "charges_of_unlike_sites_e": {"Mn1": 1.9, "Mn2": 1.57, "O1": -1.39, "O2": -1.3, "O3": -1.33}, "mean_basin_volumes_Å3": {"Ca": 11.6, "Mn": 9.2, "O": 13.7}}, "ground_state": {"method": "r²SCAN+U", "program": "our DFT code", "energy_above_hull_meV_per_atom": 73, "magnetic_order": "ferromagnetic", "kind_of_order_is_decided_in_this_method": false}, "notes_on_the_results": {"notes": ["The remaining notes are on the crystal's structure and ground state.", "Another structure of this formula, one from the Materials Project in space group Pbam, lies 40 meV per atom below the crystal.", "The crystal comes out as a metal with its U, which suits insulators: a U favours moments, and an order of charges or orbitals that would open a gap can be missed."]}, "run_times": {"this_property": ["Our DFT code, r²SCAN+U single point with Bader charges (18 atoms, 392 k-points, spin-polarised): 86 s on 16 vCPUs (Intel Xeon)."]}}